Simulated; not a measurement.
{"formula": "NaIrF5", "space_group": "C2/c", "property": "refractive index and optical absorption", "method": {"name": "r²SCAN by independent particles, moved to HSE06's gap, without excitons, local fields, phonons or spin–orbit coupling", "program": "dft", "known_error": "We have no test on magnets, and in our tests on 54 other crystals with direct gaps over 1.2 eV, it missed the refractive index measured below the gap by 3% on average."}, "notes": ["Spin–orbit coupling, which is left out, may change the gap and this spectrum.", "The onsets share the error of HSE06's gap. In our one test on a magnet of a 4d or 5d metal HSE06's gap was about 2 eV wider than the measured one, and in 44 magnetic insulators of 3d metals it missed by 0.7 eV on average.", "Coordinates of k are in the reciprocal axes of the conventional cell.", "The remaining notes are on the crystal's structure and ground state.", "With spin–orbit coupling a gap in r²SCAN is usually too narrow, so it needn't be nearer the real one than the gap without.", "The magnetic orders were compared without spin–orbit coupling, which is strong on Ir, and can change which is lowest.", "r²SCAN can choose the wrong magnetic order, or give one to a crystal that really has none."], "caution": "Some of these results are doubtful; see the notes after them.", "values": {"refractive_index_at_long_wavelengths": 1.61, "electronic_permittivity": 2.58, "refractive_index_at_589_nm": 1.66, "refractive_index_at_589_nm_by_polarisation": {"along b": 1.64, "at 24° from c": 1.66, "at 49° from a": 1.66}, "birefringence_at_long_wavelengths": 0.014, "birefringence_at_589_nm": 0.022, "abbe_number": null, "onset_of_direct_absorption_at_1_per_μm_eV": 2.39, "onset_above_band_gap_eV": 0.02, "onset_of_direct_absorption_at_10_per_μm_eV": 4.14, "direct_absorption_at_589_nm_per_μm": 0, "efficiency_of_an_ideal_solar_cell_0.5_μm_thick_by_direct_absorption_percent": 8.1}, "structure": {"cell": {"a": 9.055, "b": 6.647, "c": 7.51, "beta": 114.49}, "sites": [["Na", "4e", 0, 0.4686, 0.25], ["Ir", "4a", 0, 0, 0], ["F", "4e", 0, 0.1041, 0.25], ["F", "8f", 0.0221, 0.2836, 0.9672], ["F", "8f", 0.2301, 0.0304, 0.6249]], "relaxed_in": "r²SCAN", "starting_structure": "a calculated one from the Alexandria database"}, "ground_state": {"method": "r²SCAN", "program": "dft", "energy_above_hull_meV_per_atom": 6, "magnetic_order": "antiferromagnetic", "kind_of_order_is_decided_in_this_method": false}, "notes_on_the_results": {"notes": ["Every transition is moved up by 1.60 eV, which makes the least direct gap 2.37 eV, as in HSE06. That is also its band gap, to within 0.02 eV.", "The transition across r²SCAN's least direct gap, at the zone-boundary point k = (0.5, 0.5, 0), is forbidden or nearly so: its Kane energy 2|p|²/m is under 0.01 eV. No transition at that point up to 3.0 eV higher has a mean Kane energy of 1 eV.", "The polarisations' onsets lie close together: their spread, from where one reaches 1 per μm to where all do, is 0.06 eV.", "Up to 9 eV, the mean ε₂, smoothed by 0.1 eV, has peaks of 0.90 at 4.2 eV, 3.4 at 5.8 eV, 0.80 at 7.0 eV and 0.83 at 8.1 eV.", "The mean index doesn't rise from 656 nm to 486, where it is 1.64 and 1.62, so it has no Abbe number.", "Sunlight (AM1.5G) offers 8.0 mA/cm² above the band gap of 2.36 eV, of which a film 500 nm thick on a mirror, with no reflection at its front, absorbs 4.3. With only the radiative loss of a perfect absorber with that gap, a film's efficiency would be 8.1%. That is as uncertain as the absorption near the edge.", "The shift exceeds the gap that it corrects, so the strength of the absorption near the edge is uncertain. Where that absorption is strong, the index is uncertain too, even at long wavelengths. In a magnet one shift for all transitions is crude, and those within an ion's own shell, which colour many such crystals, are missing. If p, d or f levels of Ir form a band edge, spin–orbit coupling mixes them, which can brighten a weak or forbidden transition, though not one that parity forbids.", "The remaining notes are on the crystal's structure and ground state.", "The crystal lies 6 meV per atom above another structure of this formula, one built by analogy with a form of AgCoF₅, in space group C2/c too but with its atoms arranged differently.", "The magnetic order is undecided, since the lowest states are too close to rank with confidence.", "The gap depends on the order: in r²SCAN and on the same k-points, another state, with a net moment of 1.0 μB per formula unit, has a gap that is 0.14 eV narrower.", "Without a U, the gap in r²SCAN of a compound with moments on an open d shell can be several times too narrow."]}, "run_times": {"this_property": ["HSE06 single point with band energies (14 atoms, 45 k-points, bands at 6 k-points, spin-polarised): 31 s on 16 vCPUs (AMD EPYC).", "r²SCAN single point with independent-particle optics (14 atoms, 192 k-points, 115 bands, k·p interpolation between the k-points, spin-polarised): 2.1 min on 16 vCPUs (Intel Xeon).", "r²SCAN single point with independent-particle optics (14 atoms, 192 k-points, 1 k-point for the optics, 29 empty bands, spin-polarised): 48 s on 16 vCPUs (AMD EPYC).", "Together these used 54 vCPU-minutes."]}}